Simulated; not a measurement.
{"formula": "Rb6BrCl2F3", "space_group": "C2/m", "property": "electric field gradients and quadrupole couplings", "method": {"name": "r²SCAN+rVV10", "program": "dft", "known_error": "In our tests on 74 crystals, 83 quadrupole couplings of various elements lay typically 10% from the measured ones, and within 25% four times in five, though small ones can be far off."}, "notes": ["The gradients are for atoms at rest. Vzz is the tensor's principal value of largest size. A coupling is the size of eQVzz/h, for the isotope's tabulated quadrupole moment Q (Stone, IAEA, INDC(NDS)-0833, 2021). A site's number counts its element's sites in the structure's order.", "The remaining notes are on the crystal's structure and ground state.", "The gap of a halide in r²SCAN+rVV10 is typically 25 to 35% too narrow, by our tests."], "caution": "Some of these results are doubtful; see the notes after them.", "structure": {"cell": {"a": 18.872, "b": 4.282, "c": 8.679, "beta": 104.36}, "sites": [["Rb", "4i", 0.1583, 0, 0.6056], ["Rb", "4i", 0.1789, 0, 0.063], ["Rb", "4i", 0.4902, 0, 0.2824], ["Br", "2a", 0, 0, 0], ["Cl", "4i", 0.3335, 0, 0.6661], ["F", "2c", 0, 0, 0.5], ["F", "4i", 0.3332, 0, 0.1686]], "relaxed_in": "r²SCAN+rVV10", "starting_structure": "a calculated one from the Alexandria database"}, "values": {"sites": {"Rb1": {"Vzz_1e21_V_per_m2": 0.33, "asymmetry": 0.38, "isotope": "87Rb", "quadrupole_coupling_size_MHz": 1.07, "highest_NQR_line_MHz": 0.545}, "Rb2": {"Vzz_1e21_V_per_m2": -1.23, "asymmetry": 0.04, "isotope": "87Rb", "quadrupole_coupling_size_MHz": 3.98, "highest_NQR_line_MHz": 1.99}, "Rb3": {"Vzz_1e21_V_per_m2": -0.95, "asymmetry": 0.83, "isotope": "87Rb", "quadrupole_coupling_size_MHz": 3.07, "highest_NQR_line_MHz": 1.71}, "Br": {"Vzz_1e21_V_per_m2": 3.65, "asymmetry": 0.19, "isotope": "79Br", "quadrupole_coupling_size_MHz": 27.3, "highest_NQR_line_MHz": 13.7}, "Cl": {"Vzz_1e21_V_per_m2": 1.6, "asymmetry": 0.09, "Vzz_axis": "at 49° to its shortest bond (to Rb)", "isotope": "35Cl", "quadrupole_coupling_size_MHz": 3.16, "highest_NQR_line_MHz": 1.58}, "F1": {"Vzz_1e21_V_per_m2": -0.45, "asymmetry": 0.88}, "F2": {"Vzz_1e21_V_per_m2": -0.46, "asymmetry": 0.27}}}, "ground_state": {"method": "r²SCAN+rVV10", "program": "dft", "energy_above_hull_meV_per_atom": 44, "magnetic_order": "none"}, "notes_on_the_results": {"notes": ["By Löwdin's projections, Cl's p orbital along the axis of Vzz holds 1.93 electrons, and the two across it 1.94 each on average. These counts move charge from anions to cations, so they compare only between sites with like neighbours, and to about 0.03 electron. In our tests an imbalance of under 0.2 electron followed the gradient poorly.", "Where the asymmetry is near 1, Vzz's sign and axis say little."]}, "run_times": {"this_property": ["r²SCAN+rVV10 single point with electric field gradients (12 atoms, 135 k-points): 8 s on 16 vCPUs (Intel Xeon).", "r²SCAN+rVV10 single point (12 atoms, 135 k-points): 10 s on 16 vCPUs (Intel Xeon).", "Together these used 4.8 vCPU-minutes."]}}